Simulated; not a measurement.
{"formula": "SrIn2SnCl6", "space_group": "R3", "property": "Mössbauer parameters", "of": {"nucleus": "119Sn"}, "method": {"name": "r²SCAN+rVV10", "program": "dft", "known_error": "In our tests its isomer shifts missed 27 measured ones by 0.12 mm/s on average, and its splittings were typically a quarter off, and too large for tin(II)."}, "notes": ["The parameters are for atoms at rest. Velocities are for the γ ray of 23.87 keV. The splitting has the sign of eQVzz, for the excited level's tabulated quadrupole moment Q of −132 mb (Stone, IAEA, INDC(NDS)-0833, 2021).", "The isomer shift is against CaSnO₃ or SnO₂, from the density at the nucleus by a straight line that is fitted to the measured shifts of 27 sites. How well it ranks similar crystals hasn't been tested.", "Spin–orbit coupling is left out, which can move the gradients at and beside In and Sn. In our tests it moved some heavy elements' by next to nothing, and Bi's in Bi₂Se₃ by over half.", "The remaining notes are on the crystal's structure and ground state.", "The gap of a halide in r²SCAN+rVV10 is typically 25 to 35% too narrow, by our tests."], "caution": "The crystal's structure or ground state is in some doubt; see the notes after the results.", "structure": {"cell": {"a": 7.995, "c": 15.797}, "sites": [["Sr", "3a", 0, 0, 0], ["In", "3a", 0, 0, 0.2579], ["In", "3a", 0, 0, 0.7559], ["Sn", "3a", 0, 0, 0.5014], ["Cl", "9b", 0.06, 0.4196, 0.7929], ["Cl", "9b", 0.0574, 0.6211, 0.2834]], "relaxed_in": "r²SCAN+rVV10", "starting_structure": "a calculated one from the Alexandria database"}, "values": {"sites": {"Sn": {"isomer_shift_mm_per_s": 4.11, "quadrupole_splitting_mm_per_s": 0.34, "Vzz_1e21_V_per_m2": -4.05, "asymmetry": 0, "Vzz_axis": "along c"}}}, "ground_state": {"method": "r²SCAN+rVV10", "program": "dft", "energy_above_hull_meV_per_atom": 88, "magnetic_order": "none"}, "notes_on_the_results": {"notes": ["By Löwdin's projections, Sn's valence shell holds 1.89 s and 1.34 p electrons, of which the p orbital along the axis of Vzz holds 0.48 electrons, and the two across it 0.43 each on average. These counts move charge from anions to cations, so they compare only between sites with like neighbours, and to about 0.03 electron. In our tests an imbalance of under 0.2 electron followed the gradient poorly. In a few test crystals an s electron was worth about +3.6 mm/s of shift, and a p electron −0.4.", "The remaining notes are on the crystal's structure and ground state.", "The crystal's relaxation moved far from the starting structure."]}, "run_times": {"this_property": ["r²SCAN+rVV10 single point with electric field gradients (10 atoms, 162 k-points): 55 s on 4 vCPUs (Intel Xeon).", "r²SCAN+rVV10 single point (10 atoms, 162 k-points): 67 s on 4 vCPUs (Intel Xeon).", "Together these used 8.1 vCPU-minutes."]}}